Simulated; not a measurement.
{"formula": "MoAl5", "space_group": "P321", "property": "surface energy and work function", "of": {"face": "(1 0 -1 1)", "terminations": ["Al (out of 7 Al), with half a plane of Al at 0.22 Å, Al (out of Mo2Al3) at 0.43 Å, Al (out of 6 Al) at 0.99 Å, half a plane of Al at 1.19 Å, Al (out of MoAl2) at 1.44 Å, Mo (out of MoAl) at 1.62 Å, 3 Al (out of 5 Al) at 1.96 Å, Al at 2.18 Å, Al (out of MoAl2) at 2.43 Å, Mo (out of MoAl) at 2.60 Å, half a plane of Al at 2.79 Å, 4 Al (out of 6 Al) at 3.12 Å, Al at 3.31 Å, Mo2Al2 (out of Mo2Al3) at 3.52 Å, half a plane of Al at 3.76 Å, 4 Al (out of 7 Al) at 4.17 Å and 2 Al at 4.42 Å beneath it as cut", "3 Al (out of 7 Al), with half a plane of Al at 0.24 Å, Al (out of Mo2Al3) at 0.45 Å, 2 Al (out of 6 Al) at 1.04 Å, half a plane of Al at 1.22 Å, Al (out of MoAl) at 1.33 Å, MoAl (out of MoAl2) at 1.48 Å, MoAl at 1.66 Å, 2 Al (out of 5 Al) at 1.97 Å, Al at 2.20 Å, Al (out of MoAl) at 2.31 Å, MoAl (out of MoAl2) at 2.47 Å, MoAl at 2.64 Å, half a plane of Al at 2.81 Å, 5 Al (out of 6 Al) at 3.10 Å, Al at 3.33 Å, Mo2Al2 (out of Mo2Al3) at 3.54 Å, half a plane of Al at 3.78 Å, 6 Al (out of 7 Al) at 4.12 Å and 2 Al at 4.44 Å beneath it as cut"]}, "method": {"name": "r²SCAN on a slab", "program": "dft", "known_error": "In our r²SCAN tests, work functions were 0.2 eV too low on average and up to 0.7 (37 faces of 16 crystals), and five elements' mean surface energies within 21% of measurement; compounds' are untested."}, "notes": ["The surface stress is rough: in our test on one face of a metal, it went from 0.8 to 1.9 N/m with the mesh and the thickness.", "The cut isn't flat, but goes round some atoms.", "The cut breaks 46.4 Al–Al (2.70 to 2.90 Å) and 14.4 Mo–Al (2.71 to 2.82 Å) bonds per nm², for the two new faces together.", "The slab's two sides differ, so its energy and stress are their means, and any pair of numbers is in the order of the terminations.", "The slab is bare and stoichiometric. A learned potential (PET-OMat) chose its cut and starting positions, from which r²SCAN relaxed it, with its middle held. A reconstruction may have been missed, and no other thickness was tried."], "structure": {"cell": {"a": 4.89, "c": 43.873}, "sites": [["Mo", "2c", 0, 0, 0.1497], ["Mo", "2c", 0, 0, 0.351], ["Mo", "2d", "1/3", "2/3", 0.0496], ["Mo", "2d", "1/3", "2/3", 0.2508], ["Mo", "2d", "1/3", "2/3", 0.5496], ["Al", "2c", 0, 0, 0.0487], ["Al", "2c", 0, 0, 0.2502], ["Al", "2c", 0, 0, 0.4515], ["Al", "2d", "1/3", "2/3", 0.1502], ["Al", "2d", "1/3", "2/3", 0.3516], ["Al", "2d", "1/3", "2/3", 0.4487], ["Al", "2d", "1/3", "2/3", 0.6511], ["Al", "2d", "1/3", "2/3", 0.7498], ["Al", "2d", "1/3", "2/3", 0.8499], ["Al", "2d", "1/3", "2/3", 0.9486], ["Al", "3e", 0.6587, 0, 0], ["Al", "3f", 0.3421, 0, 0.5], ["Al", "6g", -0.0069, 0.3252, 0.6996], ["Al", "6g", -0.0076, 0.3264, 0.9001], ["Al", "6g", 0.0056, 0.6721, 0.2002], ["Al", "6g", -0.0092, 0.6661, 0.4004]], "relaxed_in": "r²SCAN", "starting_structure": "a measured one from the Crystallography Open Database", "slab": {"atoms": 180, "thickness_A": 12.6, "surface_cell": {"a": 4.89, "b": 44.14, "gamma": 86.8}}}, "values": {"mean_surface_energy_J_per_m2": 1.68, "work_function_eV": [4.22, 4.21], "mean_tensile_surface_stress_averaged_over_directions_N_per_m": 1.3, "outer_atoms_move_out_from_slab_middle_A": [{"Al": -0.22}, {"Al": -0.29}]}, "ground_state": {"method": "r²SCAN", "program": "dft", "energy_above_hull_meV_per_atom": 0, "magnetic_order": "none"}, "notes_on_the_results": {"notes": ["Another cut of this face gives 1.68 J/m², as the mean of its two sides."]}, "run_times": {"this_property": ["The learned potential PET-OMat, first guess at the structure, which DFT may not use (60 atoms): 20 s on 4 vCPUs (Intel Xeon).", "The learned potential PET-OMat, screening and relaxations of candidate slabs, 7 runs: from 7 s (at most 112 atoms) to 4.0 min (at most 200 atoms, 7 faces) on 16 vCPUs (AMD EPYC), summing to 9.3 min.", "r²SCAN relaxation in a fixed cell, 5 runs (cell with vacuum): from 38 s (60 atoms, 64 k-points, 6 steps) to 5.4 min (180 atoms, 8 k-points, 6 steps) on 16 vCPUs (AMD EPYC), summing to 14 min.", "r²SCAN single point, 8 runs: from 56 s (60 atoms, 288 k-points) to 7.0 min (180 atoms, 24 k-points, cell with vacuum) on 16 vCPUs (AMD EPYC), summing to 31 min.", "Together these used 15 vCPU-hours.", "These runs were for 5 cuts of its faces together."]}}